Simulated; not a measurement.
{"formula": "ZnGa2Se4", "space_group": "I-4", "property": "an insulator's gap by self-consistent GW, with excitons in the screening", "method": {"name": "QSGW with the vertex, starting from the crystal as relaxed in r²SCAN", "program": "VASP 6.6.1; our DFT code", "as_run": ["QSGW with the vertex, by VASP on top of our DFT code's G₀W₀, on the structure that r²SCAN relaxed in our DFT code, without spin–orbit coupling or phonons. Starting from HSE06, the levels and orbitals are iterated in both G and the screening, first plainly and then with the attraction between electrons and holes in the screening."], "by_quantity": ["band gap, least direct gap: QSGW with the vertex"], "in_general": "Quasiparticle self-consistent GW, with a vertex that adds the attraction between electrons and holes to its screening, and so removes most of plain QSGW's excess. A like method missed measured gaps by 0.3 eV on average over 101 crystals (Großmann and colleagues, 2025). Spin–orbit coupling and phonons, which both narrow gaps, are left out. Our DFT code calculates the first step and VASP the further cycles. Our own scripts extrapolate the first step in plane waves and k-points, add the cycles' change, corrected for their coarse mesh, and interpolate onto denser bands.", "caveats": ["The vertex's step is from 16 k-points, with 31 filled bands and 20 empty ones. The numerical error is about ±0.21 eV, its largest part from the vertex's bands and cycles."]}, "notes": ["QSGW with the vertex, by VASP on top of our DFT code's G₀W₀, on the structure that r²SCAN relaxed in our DFT code, without spin–orbit coupling or phonons. Starting from HSE06, the levels and orbitals are iterated in both G and the screening, first plainly and then with the attraction between electrons and holes in the screening.", "The attraction between electrons and holes makes the electrons screen more strongly, and that is what narrows the gap."], "values": {"band_gap_by_QSGW_with_the_vertex_in_eV": 3.07, "least_direct_gap_by_QSGW_with_the_vertex_in_eV": 3.07}, "structure": {"cell": {"a": 5.569, "c": 10.929}, "sites": [["Zn", "2a", 0, 0, 0], ["Ga", "2b", 0, 0, 0.5], ["Ga", "2c", 0, 0.5, 0.25], ["Se", "8g", 0.2362, 0.257, 0.6322]], "relaxed_in": "r²SCAN", "starting_structure": "a calculated one from the Materials Project"}, "notes_on_the_results": {"notes": ["Band gap by QSGW with the vertex: 3.07 eV, direct, at Γ.", "Between the two edge states HSE06 gives a gap of 2.52 eV, one step of GW from it gives 3.10, QSGW gives 3.35 and QSGW with the vertex gives 3.07."], "on_the_method": {"uncertainty_of_the_calculation": {"band gap": "0.21 eV"}}}, "run_times": {"this_calculation": ["Our DFT code, G₀W₀@HSE06 quasiparticle energies with their ground state (7 atoms, 16 k-points, 436 bands, 100 eV screening cutoff): 51 s on 4 vCPUs (Intel Xeon).", "Our DFT code, G₀W₀@HSE06 quasiparticle energies with their ground state (7 atoms, 32 k-points, 436 bands, 100 eV screening cutoff): 19 s on 16 vCPUs (AMD EPYC).", "Our DFT code, G₀W₀@r²SCAN quasiparticle energies with their ground state, 3 runs (7 atoms, 4 k-points): from 5 s (436 bands, 100 eV screening cutoff) to 16 s (879 bands, 165 eV screening cutoff) on 4 vCPUs (AMD EPYC), summing to 31 s.", "Our DFT code, G₀W₀@r²SCAN quasiparticle energies with their ground state (7 atoms, 4 k-points, 1,676 bands, 260 eV screening cutoff): 13 s on 16 vCPUs (AMD EPYC).", "Our DFT code, r²SCAN single point with band energies, 2 runs (7 atoms, 4×4×4 k-mesh): 4 s (bands at 4 k-points) and 4 s (bands at 1 k-point) on 4 vCPUs (AMD EPYC)."]}}